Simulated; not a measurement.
{"formula": "SrCo4O8", "space_group": "C2/m", "property": "lattice thermal conductivity", "of": {"temperature_K": 300}, "method": {"name": "the phonons' Boltzmann equation with three-phonon, four-phonon and isotope scattering but none by spins, and wave-like tunnelling between branches, on forces from r²SCAN+U", "program": "The DFT code, phono3py 4.13 and FourPhonon 1.3, with our own scripts for the force constants", "known_error": "In our test of r²SCAN near 300 K on 44 crystals that are bonded in three dimensions, it lay typically 13% above single crystals' measured values and 50% above polycrystals', and one in ten was off by a factor of 2. None of those was a metal or a magnet, or held hydrogen."}, "notes": ["The conductivity is a mean over directions, for the perfect lattice as it is at 0 K, whether or not that survives to this temperature.", "The force constants were fitted to the forces in 108 randomly displaced supercells, with Born charges found by perturbation theory with PBEsol+U, on the crystal as relaxed in that, with a U of 3.32 eV on Co.", "The strongest bonds set the cubic forces' share, which says little of a loosely held atom.", "The carriers' medians are weighted by the heat that each mode carries, and that of the free path needn't be the product of the other two. These medians follow whichever modes still carry the heat, so more scattering can raise them.", "The carriers' speed along a direction is only its part that way, and the figures that name no direction are of the mean.", "Branches are counted from the lowest at each wavevector.", "The phonons' mesh has 630 wavevectors, and a listed mode's share of the heat is that of all its equivalent wavevectors together. The modes nearest Γ also stand for the longer waves that the mesh misses, so their shares, and those of the lowest frequencies, depend on the mesh.", "Tunnelling between branches is in the conductivity, and is left out of the shares of the heat and of the medians.", "The grains' walls are taken to scatter every phonon. The values by axis within one grain include tunnelling.", "The crystal is taken as perfectly ordered, and any mixing of its elements on one kind of site, as in a solid solution, would usually lower the conductivity, and greatly if their masses differ widely.", "An element's sites are numbered in the order in which the structure lists them.", "The heat capacity and the diffusivity too are the vibrations' alone.", "Wavevectors q are in the reciprocal axes of the conventional cell.", "The remaining notes are on the crystal's structure and ground state.", "In our tests on oxides, the gap in r²SCAN with a U missed measured ones by 0.5 eV on average, and was about as often too wide as too narrow.", "r²SCAN+U can choose the wrong magnetic order, or give one to a crystal that really has none.", "With a U, an order of the d orbitals can distort a crystal far more than it really does."], "caution": "Some of these results are doubtful; see the notes after them.", "values": {"conductivity_W_per_m_K": 24, "conductivity_by_axis_W_per_m_K": {"a": 32, "b": 35, "c": 11}, "principal_conductivities_W_per_m_K": [5.5, 32, 35], "isotopically_pure_conductivity_W_per_m_K": 24, "conductivity_in_100_nm_grains_W_per_m_K": 17, "conductivity_by_axis_within_one_100_nm_grain_W_per_m_K": {"a": 22, "b": 26, "c": 7.1}, "frequency_below_which_heat_is_carried_in_100_nm_grains_cm-1": {"50%": 215, "90%": 360}, "percent_of_heat_by_the_lowest_three_branches_in_100_nm_grains": 21, "lattice_thermal_diffusivity_mm2_per_s": 10, "isochoric_heat_capacity_MJ_per_m3_K": 2.34, "heat_carriers": {"median_free_path_nm": 27, "median_speed_km_per_s": 4.2, "median_lifetime_ps": 6.4, "percent_of_heat_capacity_that_carries_half_the_heat": 5.2}, "heat_carriers_along_the_best_direction": {"median_speed_km_per_s": 3.6, "median_lifetime_ps": 6.1, "percent_of_heat_capacity_that_carries_half_the_heat": 3.8}, "heat_carriers_along_the_worst_direction": {"median_speed_km_per_s": 3.2, "median_lifetime_ps": 25, "percent_of_heat_capacity_that_carries_half_the_heat": 0.17}, "frequency_below_which_heat_is_carried_cm-1": {"50%": 162, "90%": 343}, "percent_of_heat_by_frequency_cm-1": {"0 to 50": 12, "50 to 100": 17, "100 to 150": 18, "150 to 200": 9, "200 to 250": 14, "250 to 300": 12, "300 to 350": 9, "350 to 400": 5, "over 400": 4}, "percent_of_heat_by_branch": {"1": 9, "2": 11, "3": 10, "4": 9, "5": 14, "6": 1, "7 to 39": 45}, "modes_that_carry_the_most_heat": [{"branch": 3, "at": "q = (0, 1/9, 0)", "equivalent_wavevectors": 2, "frequency_cm-1": 51, "speed_km_per_s": 7.1, "lifetime_ps": 52, "percent_of_heat": 1.5}, {"branch": 2, "at": "q = (1/5, 0, 0)", "equivalent_wavevectors": 2, "frequency_cm-1": 29, "speed_km_per_s": 4.3, "lifetime_ps": 110, "percent_of_heat": 1.3}, {"branch": 3, "at": "q = (1/5, 0, −1/7)", "equivalent_wavevectors": 2, "frequency_cm-1": 51, "speed_km_per_s": 6.3, "lifetime_ps": 47, "percent_of_heat": 1.3}, {"branch": 2, "at": "q = (0, 1/9, 0)", "equivalent_wavevectors": 2, "frequency_cm-1": 29, "speed_km_per_s": 4.4, "lifetime_ps": 100, "percent_of_heat": 1.1}, {"branch": 2, "at": "q = (1/5, 1/9, −1/7)", "equivalent_wavevectors": 4, "frequency_cm-1": 46, "speed_km_per_s": 4.2, "lifetime_ps": 46, "percent_of_heat": 0.9}, {"branch": 2, "at": "q = (0, 1/9, 1/7)", "equivalent_wavevectors": 4, "frequency_cm-1": 41, "speed_km_per_s": 3.9, "lifetime_ps": 55, "percent_of_heat": 0.9}, {"branch": 3, "at": "q = (0, 1/9, 1/7)", "equivalent_wavevectors": 4, "frequency_cm-1": 58, "speed_km_per_s": 6.0, "lifetime_ps": 20, "percent_of_heat": 0.8}, {"branch": 1, "at": "q = (0, 1/9, 1/7)", "equivalent_wavevectors": 4, "frequency_cm-1": 33, "speed_km_per_s": 4.1, "lifetime_ps": 42, "percent_of_heat": 0.8}], "heat_capacity_weighted_anharmonic_linewidth_percent_of_frequency": 0.63, "cubic_forces_at_classical_thermal_displacements_percent_of_harmonic": 13, "four_phonon_percent_of_heat_carrying_phonons_scattering": 4, "tunnelling_percent_of_conductivity": 2}, "structure": {"cell": {"a": 9.692, "b": 5.626, "c": 6.654, "beta": 117.9}, "sites": [["Sr", "2a", 0, 0, 0], ["Co", "2c", 0, 0, 0.5], ["Co", "2d", 0, 0.5, 0.5], ["Co", "4f", 0.25, 0.25, 0.5], ["O", "4i", 0.2214, 0, 0.662], ["O", "4i", 0.2776, 0, 0.3325], ["O", "8j", 0.0327, 0.25, 0.3344]], "relaxed_in": "r²SCAN+U (U = 2.3 eV on Co)", "starting_structure": "a calculated one, made by putting other elements into a structure from the Materials Project or the Crystallography Open Database and relaxing it with the learned potential PET-OMat"}, "ground_state": {"method": "r²SCAN+U", "program": "dft", "energy_above_hull_meV_per_atom": 29, "magnetic_order": "antiferromagnetic"}, "notes_on_the_results": {"notes": ["Those differ slightly, which adds to the error of any difference between the runs, and can by itself fail a check.", "The direction of the lowest principal value lies along the normal to a and b.", "The forces are those of the antiferromagnetic state that was calculated, at 0 K. Its spins or orbitals then have less symmetry than the crystal, so the fit averages the force constants over their domains, and misses the harmonic forces by 1.4%. Heat that the spins carry is left out, and so is their scattering of phonons. That scattering would lower the lattice's part, above all where the spins are disordered. In our test at 300 K, MnF₂, MnO and MnTe, and NiO and Fe₂O₃ with a U, came out at 0.7 to 1.4 times their measured conductivities, but Cr₂O₃ at 3.4 times.", "The conductivity would be 5% higher without four-phonon scattering, and 1% lower in the relaxation-time approximation.", "Our own correction for the longest sound waves, which phono3py's mesh samples poorly, gives 6% of the conductivity.", "By the fitted force constants, the lowest optical mode at Γ is 84 cm⁻¹, moving the atoms mostly along a, with 79% of its kinetic energy on Sr and 15% on Co; and the lowest mode of the waves that double the cell, at q = (0, 0, 1/2), is 38 cm⁻¹, moving the atoms mostly along a, with 66% of its kinetic energy on Co (35% on Co3 and 16% on Co1) and 34% on O (16% on O3). Under 40 cm⁻¹ the fit can be off by tens of cm⁻¹, and can hide a weak instability. A mode can be low because its atoms are heavy, so these shares needn't show which atom is held most loosely.", "A separate calculation of its harmonic spectrum, by frozen waves, found no imaginary mode at its own wavevectors.", "The remaining notes are on the crystal's structure and ground state.", "The crystal's relaxation began in space group R-3m with 13 atoms in the primitive cell, and didn't keep that symmetry."]}, "run_times": {"this_property": ["Drawing of randomly displaced supercells: 2 s on 4 vCPUs (AMD EPYC).", "r²SCAN+U single point, 111 runs (spin-polarised): from 24 s (39 atoms, 9 k-points) to 4.8 min (65 atoms, 12 k-points) on 16 vCPUs (AMD EPYC), summing to 2.6 h.", "r²SCAN+U single point (52 atoms, 12 k-points, spin-polarised): 9.4 min on 16 vCPUs (AMD EPYC).", "PBEsol+U single point, 4 runs (13 atoms, spin-polarised): from 8 s (36 k-points, light settings) to 18 s (60 k-points) on 4 vCPUs (AMD EPYC), summing to 49 s.", "PBEsol+U single point, 2 runs (13 atoms, spin-polarised): 16 s (240 k-points) and 20 s (288 k-points) on 16 vCPUs (AMD EPYC).", "PBEsol+U search for the lowest filling of the orbitals, 2 runs (13 atoms, 16 k-points, spin-polarised, light settings): 10 to 52 s each on 4 vCPUs.", "PBEsol+U relaxation (13 atoms, 5×5×5 k-mesh, spin-polarised, 6 steps): 17 s on 16 vCPUs (AMD EPYC).", "PBEsol+U single point with band energies, 2 runs (13 atoms, 240 k-points, spin-polarised): 14 s (bands at 24 k-points) and 37 s (bands at 422 k-points) on 16 vCPUs (AMD EPYC).", "PBEsol+U DFPT permittivity and Born charges with their ground state (13 atoms, 144 k-points, further k-points of its own for the field's response, spin-polarised): 1.8 min on 16 vCPUs (AMD EPYC).", "phono3py and FourPhonon, phonon Boltzmann transport with three-phonon scattering and randomly sampled four-phonon processes, after a fit of force constants to given forces (13 atoms, 630 three-phonon q-points): 8.0 min on 16 vCPUs (AMD EPYC).", "Together these used 48 vCPU-hours."]}}